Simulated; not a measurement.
{"property": "how strain changes a point defect's energies", "host": "fcc Ir", "formula": "Ir", "defect": "Ru on a site of Ir", "symbol": "Ru_Ir", "method": "Plane-wave PAW DFT, in a supercell of 108 sites with 6×6×6 k-points, Methfessel–Paxton smearing of 0.2 eV and the defect's own symmetry, at 0 K and without vibrations, dispersion or spin–orbit coupling. It started on that site and was rattled and relaxed, and no other site was searched. PBEsol relaxed the atoms to 0.005 eV/Å without strain, and to 0.01 at each strain of the series. r²SCAN and RPBE each moved the atoms again, without strain. Each method has its own lattice and elastic constants, and its cutoff's middle is 390 eV in PBEsol, 570 eV in r²SCAN and 390 eV in RPBE. Each relaxed cell was searched for lower electronic states of that symmetry. A strained one starts from the unstrained structure and magnetic order, so another form may come lower under strain. Dipoles come from the stress less the perfect supercell's, averaged over the defect's own symmetry.", "known_error": "On about 4×4×4 k-points the main method (PBEsol, or RPBE in Fe, Co and Ni) missed 63 measured volumes of solutes and vacancies in elemental metals by just over 25% of their mean size on average, with every clear sign right, which narrowly fails a mark that was set beforehand. It was worst in iron and for both vacancies that were checked, whose contractions came out about twice the measured ones. No compound was checked. The series' departures from straight lines depend on the k-mesh, and are unsure.", "definitions": "Strain and stress are positive in tension. The conventional cell's a lies along x and its b in the plane of x and y, and tensors are listed as xx, yy, zz, yz, xz and xy. The elastic dipole is minus the formation energy's slope in the strain, with the atoms' chemical potentials fixed. The relaxation volume is that energy's slope in the pressure, where 1 Å³ is 6.24 meV/GPa. It's the crystal's change of volume at a fixed number of sites. An atom's listed neighbours are only its nearest, and may leave out bonds that are over about a tenth longer. Under biaxial strain the crystal is a film on the named plane with a free face, and under uniaxial stress a bar along the named direction with free sides, both by linear elasticity.", "notes": [], "host_crystal": {"space_group": "Fm-3m", "a_b_c_Å": {"PBEsol": [3.83, 3.83, 3.83], "r²SCAN": [3.845, 3.845, 3.845], "RPBE": [3.886, 3.886, 3.886]}, "volume_per_atom_Å3": {"PBEsol": 14.05, "r²SCAN": 14.21, "RPBE": 14.67}, "bulk_modulus_GPa": {"PBEsol": 387, "r²SCAN": 378, "RPBE": 332}, "elastic_constants_in_PBEsol_GPa": {"C11": 649, "C12": 257, "C44": 286}}, "structure_in_PBEsol": {"point_group_within_0.04_Å": "m-3m", "in_words": "One Ru has 12 Ir at 2.70 Å, and lies on a site of Ir, which in the perfect crystal has 12 neighbours at a mean 2.71 Å.", "nearest_atoms_Å": ["Ru 0.00 0.00 0.00", "Ir 1.91 1.91 0.00", "Ir 1.91 0.00 1.91", "Ir 1.91 0.00 -1.91", "Ir -1.91 1.91 0.00", "Ir -1.91 -1.91 0.00", "Ir 0.00 -1.91 -1.91", "Ir -1.91 0.00 1.91", "Ir 0.00 1.91 1.91", "Ir 0.00 -1.91 1.91", "Ir 1.91 -1.91 0.00", "Ir -1.91 0.00 -1.91", "Ir 0.00 1.91 -1.91"]}, "Bader_charges_and_volumes_in_PBEsol": "Ru +0.34 e and 12.4 Å³", "elastic_dipole_eV": {"PBEsol": [-1.8, -1.8, -1.8, 0.0, 0.0, 0.0], "r²SCAN": [-1.7, -1.7, -1.7, 0.0, 0.0, 0.0], "RPBE": [-1.6, -1.6, -1.6, 0.0, 0.0, 0.0]}, "relaxation_volume_Å3": {"PBEsol": -0.8, "r²SCAN": -0.7, "RPBE": -0.8}, "slopes_of_the_formation_energy": {"meV_per_%_of_biaxial_strain": {"(1 1 1)": {"PBEsol": 27, "r²SCAN": 26, "RPBE": 23}}, "meV_per_%_of_strain_under_uniaxial_stress": {"[1 0 0]": {"PBEsol": 8, "r²SCAN": 8, "RPBE": 7}}}, "agreement_of_the_methods": "Each of the defect's volumes and slopes has 3 methods. Of the 2 that aren't close to zero, they agree on every sign, and their range is a median 9% of the largest size.", "series_in_PBEsol": {"hydrostatic_pressure": {"volume_change_%": [-1.5, 0.0, 1.5], "pressure_GPa": [6.04, 0.0, -5.57], "defect": {"change_in_formation_energy_meV": [-29, 0, 26], "mean_distance_from_Ru_to_its_12_nearest_Ir_Å": [2.683, 2.697, 2.71]}}, "biaxial_strain_on_(1 1 1)": {"strain_%": [-2.0, -1.0, 0.0, 1.0, 2.0], "stress_GPa": [-19.63, -9.21, 0.0, 8.11, 15.22], "volume_change_per_unit_strain": 1.49, "defect": {"change_in_formation_energy_meV": [-62, -29, 0, 26, 48], "mean_distance_from_Ru_to_its_12_nearest_Ir_Å": [2.67, 2.683, 2.697, 2.71, 2.723]}}, "uniaxial_stress_along_[1 0 0]": {"strain_%": [-1.0, 0.0, 1.0], "stress_GPa": [-5.1, 0.0, 4.96], "volume_change_per_unit_strain": 0.43, "defect": {"change_in_formation_energy_meV": [-8, 0, 8], "mean_distance_from_Ru_to_its_12_nearest_Ir_Å": [2.693, 2.697, 2.701]}}}, "run_times": ["PBEsol relaxation, in the DFT code (108 atoms): 29 s on 32 vCPUs (AMD EPYC).", "PBEsol relaxation and search for lower states of the perfect supercell, in the DFT code (108 atoms): 84 s on 32 vCPUs (AMD EPYC).", "PBEsol relaxation and search for lower states, in the DFT code (108 atoms): 271 s on 32 vCPUs (AMD EPYC).", "PBEsol relaxations and searches for lower states under strain of the perfect supercell, in the DFT code, 3 runs (108 atoms): 140 to 717 s each on 32 vCPUs (AMD EPYC).", "PBEsol relaxations and searches for lower states under strain, in the DFT code, 3 runs (108 atoms): 483 to 1,617 s each on 32 vCPUs (AMD EPYC).", "r²SCAN relaxation and search for lower states of the perfect supercell, in the DFT code (108 atoms): 157 s on 32 vCPUs (AMD EPYC).", "r²SCAN relaxation and search for lower states, in the DFT code (108 atoms): 613 s on 32 vCPUs (AMD EPYC).", "RPBE relaxation and search for lower states of the perfect supercell, in the DFT code (108 atoms): 80 s on 32 vCPUs (AMD EPYC).", "RPBE relaxation and search for lower states, in the DFT code (108 atoms): 249 s on 32 vCPUs (AMD EPYC)."]}